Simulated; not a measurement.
{"formula": "KMnF3", "space_group": "Pm-3m", "property": "the elastic constants, and the bulk, shear and Young's moduli, in HSE06", "method": {"name": "small strains in HSE06, starting from the crystal as relaxed in HSE06", "program": "dft", "run_in": "HSE06", "as_run": ["The DFT code strained the relaxed crystal in HSE06. Its stresses aren't corrected for its coarse k-mesh, since r²SCAN may not hold this insulator's state."], "in_general": "The crystal is relaxed in HSE06, with D3 dispersion if its ground state is in HSE06+D3 or has layers, chains or molecules, and strained slightly along each independent direction, in its magnetic order. Each cell's atoms are relaxed on a coarse k-mesh, and r²SCAN's change of stress on a fine one corrects for that, except in magnetic, correlated or nearly gapless insulators. The moduli are Hill's means at 0 K. The DFT code relaxes the crystal and each strained cell's atoms, and gives the stresses. Our own scripts combine them and fit the constants."}, "notes": ["The DFT code strained the relaxed crystal in HSE06. Its stresses aren't corrected for its coarse k-mesh, since r²SCAN may not hold this insulator's state."], "values": {"bulk_modulus_in_HSE06_in_GPa": 66, "shear_modulus_in_HSE06_in_GPa": 30, "Young's_modulus_in_HSE06_in_GPa": 79}, "structure": {"cell": {"a": 4.209}, "sites": [["K", "1a", 0, 0, 0], ["Mn", "1b", 0.5, 0.5, 0.5], ["F", "3c", 0, 0.5, 0.5]], "relaxed_in": "HSE06", "starting_structure": "a measured one from the Crystallography Open Database"}, "notes_on_the_results": {"notes": ["Elastic constants in GPa (atoms relaxed under strains of about 1%): C₁₁ = 119, C₁₂ = 40.0, C₄₄ = 25.5.", "A polycrystal, by Hill's mean: bulk modulus 66.4 GPa, shear modulus 30.5 GPa, Young's modulus 79.3 GPa, Poisson's ratio 0.30."]}, "run_times": {"this_calculation": ["HSE06 relaxation in a fixed cell for the elastic constants, 3 runs (10 atoms, 3×3×3 k-mesh, spin-polarised, 1 step): 7 to 16 s each on 16 vCPUs, summing to 31 s."]}}